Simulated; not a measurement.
{"formula": "LiTa2SbO8", "space_group": "Cmmm", "property": "orbital make-up of the electronic states", "method": {"name": "r²SCAN, with Löwdin's projections of the states", "program": "our DFT code", "known_error": "In our tests on 61 crystals, our DFT code and VASP agreed within 0.05 eV on a centre and 1 point on a share nine times in ten, but another choice of orbitals often changes a share by 10 to 60% of itself, and typically moves a centre by 0.1 eV, or by 0.3 for an early metal's d and 0.7 for a metal's p."}, "notes": ["Our DFT code projects the states on free atoms' orbitals, made orthogonal by Löwdin's method, and our own script averages over energy, so counts and shares are approximate.", "A shell's centre is the mean energy of the middle 80% of its filled states, over all its element's atoms, and its marks are the means around their 10% and 90% points. Its count includes its share of the bonds, so a formally empty shell has one too.", "What a shell has below the lowest energy that is counted, as in the 2s bands of N, O and F, is left out, so its count can be short.", "Energies are from the valence-band top, and states are counted down to −12 eV, or −17 for Sb 5s. A shell may have gaps between its marks, so its centre is a mean and needn't be a level. Weight in a distant band can pull a mark far out, and the centre too.", "The shares of the highest filled and the lowest empty state are means over any states that are degenerate with them. Those within 0.3 eV can differ, since a flatter band nearby can outweigh that state.", "The rest of the states lies in shells that aren't named, such as most elements' outer s, or in no orbital, as between the atoms. Most metals' empty p shells aren't projected on, so their neighbours' counts and shares take in part of that weight.", "These states are calculated without spin–orbit coupling, which would split Sb 5p and Ta 5d.", "The remaining notes are on the crystal's structure and ground state.", "The gap in r²SCAN is typically 20 to 30% too narrow, by our tests."], "structure": {"cell": {"a": 6.534, "b": 6.709, "c": 6.203}, "sites": [["Li", "2a", 0, 0, 0], ["Ta", "4l", 0, 0.5, 0.2389], ["Sb", "2d", 0, 0, 0.5], ["O", "4i", 0, 0.3128, 0], ["O", "4j", 0, 0.3022, 0.5], ["O", "8o", 0.2035, 0, 0.2689]], "relaxed_in": "r²SCAN", "starting_structure": "a calculated one from the Alexandria database"}, "values": {"filled_shells": {"Ta 5d": {"electrons_per_atom": 2.3, "centre_eV": -4.03, "lower_mark_eV": -5.8, "upper_mark_eV": -2.1}, "Sb 5s": {"electrons_per_atom": 0.6, "centre_eV": -8.33, "lower_mark_eV": -8.7, "upper_mark_eV": -6.3}, "Sb 5p": {"electrons_per_atom": 1.0, "centre_eV": -5.07, "lower_mark_eV": -6.2, "upper_mark_eV": -2.7}, "O 2p": {"electrons_per_atom": 5.0, "centre_eV": -2.66, "lower_mark_eV": -5.4, "upper_mark_eV": -0.8}}, "shares_within_0.3_eV_of_the_valence_band_top_percent": {"O 2p": 99, "the rest": 1}, "shares_within_0.3_eV_of_the_conduction_band_bottom_percent": {"Ta 5d": 67, "O 2p": 19, "Sb 5s": 6, "the rest": 7}, "shares_of_the_highest_filled_state_percent": {"O 2p": 99}, "shares_of_the_lowest_empty_state_percent": {"Ta 5d": 66, "O 2p": 17, "Sb 5s": 9, "the rest": 8}}, "ground_state": {"method": "r²SCAN", "program": "our DFT code", "energy_above_hull_meV_per_atom": 21, "magnetic_order": "none"}, "run_times": {"this_property": ["Our DFT code, r²SCAN single point with density of states (12 atoms, 144 k-points, 1,296-point k-mesh for the density of states): 16 s on 16 vCPUs (Intel Xeon)."]}}